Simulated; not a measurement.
{"subject": "ZnO with Sc on 6.25% of the Zn sites (2.6×10²¹ cm⁻³)", "series": ["Dopants on 6.25% of the Zn sites of ZnO (2.6×10²¹ cm⁻³)", "Sc on Zn in ZnO"], "host": {"name": "ZnO", "space_group": "P6_3mc", "conventional_vectors_ang": {"a": [3.235, 0.0, 0.0], "b": [-1.618, 2.802, 0.0], "c": [0.0, 0.0, 5.212]}, "about": "Its lattice was relaxed beforehand in our DFT code, with r²SCAN.", "conduction_edge_at": "Γ", "valence_edge_at": "Γ"}, "cell": {"about": "One neutral dopant in a periodic cell with the undoped lattice, so the dopants form an ordered array, all of them substitutional, with no pairs, clusters or compensating defects. It doesn't show whether so much can be dissolved, or how much of it would be active in a real sample. In particular, one neutral dopant can't form a negative DX centre by taking another's electron.", "formula": "Zn15O16Sc", "nearest_dopants_apart_ang": 6.5, "vectors_ang": [[6.471, 0.0, 0.0], [3.235, 5.604, 0.0], [0.0, 0.0, 10.423]]}, "structure": {"method": "r²SCAN in VASP 6.6.1 (our patched build), on a k-mesh of 4×4×4, shifted off Γ, with our own optimiser. PBEsol first relaxed 6 starts with no symmetry in a cell of 72 atoms: the dopant on its site, with its neighbours moved out or in, with a bond broken in either of two ways, and shaken. r²SCAN then relaxed the lowest few there, each with the symmetry that it nearly had, and the best once more with no symmetry and a bond stretched. The lowest, and up to three others that might be lower at this concentration, were then relaxed in this cell. A form with less symmetry is taken only if it's lower by about 0.03 eV. In r²SCAN, a dopant whose valence differs from the replaced atom's began with a moment, and unless one is given lost it, or was lower without it. A hybrid's own relaxation, which wasn't run, might trap a carrier that this leaves free.", "site": "Zn site, beside 4 O", "point_group": "3m", "keeps_the_site's_symmetry": true, "dopant's_move_ang": 0.05, "bonds_ang": ["O 1.987", "O 1.987", "O 1.987", "O 1.992"], "the_replaced_atom's_bonds_ang": ["O 1.971", "O 1.971", "O 1.971", "O 1.978"], "atoms_near_the_dopant_ang": ["Sc 0.000 0.000 0.000", "O -1.640 -0.947 -0.601", "O 0.000 1.894 -0.601", "O 1.640 -0.947 -0.601", "O 0.000 0.000 1.992", "O 0.000 0.000 -3.118"]}, "lattice_strain": {"method": "r²SCAN in VASP 6.6.1 (our patched build): the doped cell's stress, less the undoped cell's and corrected for the plane waves' cutoff and the forces left on its atoms, over the host's stiffness. This is the strain that would free the cell, to first order, averaged over the dopant's orientations. It includes the free carriers' own effect. The bands below are at the undoped lattice, and the gap's further change is the undoped host's under this strain, in r²SCAN.", "known_error": "Against measured lattices, for 17 dopants in Si, Ge, diamond, GaAs, GaSb and two oxides, the median error in the strain over the dopants' density was 0.25 Å³, or 9%, with every sign right, which passed our check. In those oxides, Nb's in SrTiO₃ was 1% too large, and Sn's in In₂O₃ 37% too small. It has no layered host.", "mean_linear_strain_percent": 0.699, "by_axis_percent": {"across c": 0.842, "along c": 0.411}, "linear_strain_over_the_dopants'_density_ang3": 2.64, "gap's_further_change_eV": -0.026}, "bands": {"method": "Each method is a self-consistent run in VASP 6.6.1 (our patched build) on the structure above, with a Gaussian smearing of 0.08 eV and no spin–orbit coupling. Our own script unfolds its orbitals by projecting them on the host's Bloch states. A doped cell's band edge is where most of the weight of the host's edge state has gone, so the dopant's own states may lie in the gap beyond it. Where the dopant splits degenerate states, an edge or valley is the mean of those that fold onto one k-point of the cell. Changes are from the same cell with no dopant, and an edge's own shift is against the mean potential at the cores of the host's atoms beyond the dopant's neighbours. A share on an atom is that of the weight within all the atoms' spheres. Carriers count as free where over half of their orbital (or 35%, if that gives a whole number of them) lies on the host's few states nearest the edge, or nearly all on its nearest dozen, and the edge itself holds some. Two filled orbitals that share one such state evenly count as one. The plane waves reach 430 eV, with the PAW files O_GW, Sc_sv and Zn_GW. The undoped host's Fermi surface for that many carriers comes from fine k-meshes of its primitive cell, in the same method, at 0 K, and gives the rigid bands' values. The unfolded band's shift and slope at one pair of k-points then give the values with the dopant, and those with the same carriers in a uniform background in its place. Those points lie away from the array's Bragg planes, on HSE06's surface for the nearest of 0.5, 1, 2 or 3 carriers in the cell. An ordered array also slows an orbital just by mixing in the host's states that it folds nearby, as a random alloy wouldn't. So the slope is divided by that which the same mixture of up to 14 of the nearest would have in the rigid bands. The Fermi level and the edges keep the array's repulsion between those states, except among nearly level ones, whose mean is taken. The optical mass is ne²/ε₀ωp², with ωp unscreened, so a measured plasma edge lies lower by about √ε∞. It has no enhancement by phonons. None of these functionals has the carriers' dynamical screening, which narrows a real doped crystal's gap, and only the hybrid has part of their exchange. The absorption edge is the lowest vertical transition that the carriers don't block, whether or not it's allowed, with no excitons or band tails. The band that holds no carriers is taken to shift as its edge does. The array folds host states near the conduction edge onto each other, and the dopant's self-consistent potential mixes them. The scattering potential is the root-mean-square matrix element between those that first become nearly level, about 1.05 eV from the edge and 0.60 Å⁻¹ apart, times the cell's volume. Where a second band is nearly level at the same wavevector, the mean includes the element with it too, which may be zero by symmetry. In the Born approximation the rate of scattering between them goes as its square. It isn't a mobility, and says nothing of scattering between other states. It's left out where the dopant mixes them strongly with further levels.", "known_error": "The masses missed our check against measured plasma energies: for 10 pairs of host and dopant, HSE06's median error was 32%, and the meta-GGAs' 19 to 34%. In HSE06, Mo in In₂O₃ got no mass, and counts as a miss. P in Ge was within 1%, Sn in In₂O₃ about 10% too light, C in GaAs 45% too heavy, and Nb in SrTiO₃ 65% too light. Two labs' masses for Al in ZnO themselves differ by a factor of 1.8. The rise of the absorption edge, or of the Fermi level over the valence edge, missed our check: for 10 donors in oxides and GaN, HSE06's was always above the measured one, by a median of 0.24 eV, or 82%, and the meta-GGAs' by 0.23 to 0.29 eV. It had the right order in 39 of the 41 pairs of one lab's samples that differ by over 0.05 eV. The gap's narrowing by carriers missed our check: for Si in β-Ga₂O₃ and Zn in GaAs, HSE06 gave only about 12% of that inferred from measurements, and the meta-GGAs about 5%. In our tests on F in ZnO and Al in Si, a cutoff of 620 eV with finer grids moved the meta-GGAs' change of gap, Fermi level and mass by at most 1%. For Al in 54 atoms of Si, a finer k-mesh moved HSE06's by 3%, 1% and under 1%. The array's shape matters. For 147 dopants in two shapes of cell, scaled to one concentration, r²SCAN's change of gap differed by a median of 0.012 eV (28% of it), and for one in ten by over 0.04 eV, or more than its own size. Between two shapes of cell, for 120 donors and acceptors in r²SCAN, the dopant's effect on the Fermi level differed by a median of 0.006 eV (2% of its depth), and for one in ten by over 0.04 eV (9%). Its effect on the mass differed by under 4% of the mass for nine in ten.", "HSE06, a screened hybrid": {"k_mesh": "3×3×3, through Γ", "spin": "It was run without spin.", "outcome": "Each dopant gives 1 free electron to the host's conduction band, or 2.6×10²¹ cm⁻³.", "undoped_gap_eV": 2.514, "gap_change_eV": -0.184, "conduction_edge": {"shift_eV": -0.217, "weight_kept_percent": 98, "on_the_dopant_percent": 2.3}, "valence_edge": {"shift_eV": -0.033, "weight_kept_percent": 77, "on_the_dopant_percent": 0.1, "split_between": [{"shift_eV": -0.622, "weight_percent": 8}, {"shift_eV": -0.033, "weight_percent": 76}]}, "free_electrons": {"with_the_dopant": {"fermi_level_above_the_conduction_edge_eV": 1.788, "fermi_level_above_the_valence_edge_eV": 4.118, "absorption_edge's_rise_eV": 1.839, "optical_mass_in_electron_masses": 0.537, "unscreened_plasma_energy_eV": 2.61}, "undoped_in_a_uniform_background": {"gap_change_eV": -0.273, "fermi_level_above_the_conduction_edge_eV": 1.854, "absorption_edge's_rise_eV": 1.816, "optical_mass_in_electron_masses": 0.53, "unscreened_plasma_energy_eV": 2.62}, "undoped_with_rigid_bands": {"fermi_level_above_the_conduction_edge_eV": 1.76, "absorption_edge's_rise_eV": 1.995, "optical_mass_in_electron_masses": 0.55, "optical_mass_by_axis": {"across c": 0.557, "along c": 0.537}, "unscreened_plasma_energy_eV": 2.57, "states_at_the_fermi_level_per_eV_cm3": 3.1e+21}}, "band_at_the_fermi_surface": {"slope_over_the_undoped_band's": 1.02, "with_only_the_seven_nearest_put_down_to_the_array": 1.02, "with_the_array's_own_slowing": 1.02, "weight_kept_percent": 97, "on_the_dopant_percent": 2.3, "mostly_in_its_shell": "s", "on_the_replaced_atom_when_undoped_percent": 2.7}, "scattering_potential_for_electrons_eV_ang3": 14.0}, "r²SCAN, a meta-GGA": {"k_mesh": "6×6×6, shifted off Γ", "spin": "It was run without spin.", "outcome": "Each dopant gives 1 free electron to the host's conduction band, or 2.6×10²¹ cm⁻³.", "undoped_gap_eV": 1.232, "gap_change_eV": 0.037, "conduction_edge": {"shift_eV": 0.021, "weight_kept_percent": 97, "on_the_dopant_percent": 2.3}, "valence_edge": {"shift_eV": -0.016, "weight_kept_percent": 76, "on_the_dopant_percent": 0.1, "split_between": [{"shift_eV": -0.598, "weight_percent": 9}, {"shift_eV": -0.016, "weight_percent": 75}]}, "free_electrons": {"with_the_dopant": {"fermi_level_above_the_conduction_edge_eV": 1.708, "fermi_level_above_the_valence_edge_eV": 2.977, "absorption_edge's_rise_eV": 1.969, "optical_mass_in_electron_masses": 0.59, "unscreened_plasma_energy_eV": 2.49}, "undoped_in_a_uniform_background": {"gap_change_eV": -0.057, "fermi_level_above_the_conduction_edge_eV": 1.785, "absorption_edge's_rise_eV": 1.954, "optical_mass_in_electron_masses": 0.583, "unscreened_plasma_energy_eV": 2.5}, "undoped_with_rigid_bands": {"fermi_level_above_the_conduction_edge_eV": 1.769, "absorption_edge's_rise_eV": 1.994, "optical_mass_in_electron_masses": 0.584, "optical_mass_by_axis": {"across c": 0.592, "along c": 0.57}, "unscreened_plasma_energy_eV": 2.5, "states_at_the_fermi_level_per_eV_cm3": 3.3e+21}, "rigid_bands'_change_with_spin_orbit_coupling": {"fermi_level's_depth_eV": 0.0, "optical_mass_percent": 0}}, "band_at_the_fermi_surface": {"slope_over_the_undoped_band's": 0.99, "with_only_the_seven_nearest_put_down_to_the_array": 0.99, "with_the_array's_own_slowing": 0.98, "weight_kept_percent": 96, "on_the_dopant_percent": 2.4, "mostly_in_its_shell": "d", "on_the_replaced_atom_when_undoped_percent": 2.6}, "scattering_potential_for_electrons_eV_ang3": 17.0}, "TASK, a meta-GGA made for band gaps": {"k_mesh": "6×6×6, shifted off Γ", "spin": "It was run without spin.", "outcome": "Each dopant gives 1 free electron to the host's conduction band, or 2.6×10²¹ cm⁻³.", "undoped_gap_eV": 2.068, "gap_change_eV": -0.047, "conduction_edge": {"shift_eV": -0.049, "weight_kept_percent": 97, "on_the_dopant_percent": 1.9}, "valence_edge": {"shift_eV": -0.002, "weight_kept_percent": 75, "on_the_dopant_percent": 0.1, "split_between": [{"shift_eV": -0.618, "weight_percent": 9}, {"shift_eV": -0.002, "weight_percent": 75}]}, "free_electrons": {"with_the_dopant": {"fermi_level_above_the_conduction_edge_eV": 1.666, "fermi_level_above_the_valence_edge_eV": 3.687, "absorption_edge's_rise_eV": 1.85, "optical_mass_in_electron_masses": 0.566, "unscreened_plasma_energy_eV": 2.54}, "undoped_in_a_uniform_background": {"gap_change_eV": -0.145, "fermi_level_above_the_conduction_edge_eV": 1.741, "absorption_edge's_rise_eV": 1.827, "optical_mass_in_electron_masses": 0.556, "unscreened_plasma_energy_eV": 2.56}, "undoped_with_rigid_bands": {"fermi_level_above_the_conduction_edge_eV": 1.711, "absorption_edge's_rise_eV": 1.943, "optical_mass_in_electron_masses": 0.559, "optical_mass_by_axis": {"across c": 0.567, "along c": 0.545}, "unscreened_plasma_energy_eV": 2.55, "states_at_the_fermi_level_per_eV_cm3": 3.2e+21}}, "band_at_the_fermi_surface": {"slope_over_the_undoped_band's": 0.99, "with_only_the_seven_nearest_put_down_to_the_array": 0.99, "with_the_array's_own_slowing": 0.98, "weight_kept_percent": 96, "on_the_dopant_percent": 2.3, "mostly_in_its_shell": "d", "on_the_replaced_atom_when_undoped_percent": 2.7}, "scattering_potential_for_electrons_eV_ang3": 21.0}, "LAK, a meta-GGA made for gaps and bonding": {"k_mesh": "6×6×6, shifted off Γ", "spin": "It was run without spin.", "outcome": "Each dopant gives 1 free electron to the host's conduction band, or 2.6×10²¹ cm⁻³.", "undoped_gap_eV": 1.464, "gap_change_eV": 0.051, "conduction_edge": {"shift_eV": 0.036, "weight_kept_percent": 97, "on_the_dopant_percent": 2.4}, "valence_edge": {"shift_eV": -0.015, "weight_kept_percent": 75, "on_the_dopant_percent": 0.1, "split_between": [{"shift_eV": -0.601, "weight_percent": 9}, {"shift_eV": -0.015, "weight_percent": 75}]}, "free_electrons": {"with_the_dopant": {"fermi_level_above_the_conduction_edge_eV": 1.674, "fermi_level_above_the_valence_edge_eV": 3.19, "absorption_edge's_rise_eV": 1.95, "optical_mass_in_electron_masses": 0.586, "unscreened_plasma_energy_eV": 2.49}, "undoped_in_a_uniform_background": {"gap_change_eV": -0.026, "fermi_level_above_the_conduction_edge_eV": 1.746, "absorption_edge's_rise_eV": 1.945, "optical_mass_in_electron_masses": 0.578, "unscreened_plasma_energy_eV": 2.51}, "undoped_with_rigid_bands": {"fermi_level_above_the_conduction_edge_eV": 1.737, "absorption_edge's_rise_eV": 1.962, "optical_mass_in_electron_masses": 0.579, "optical_mass_by_axis": {"across c": 0.585, "along c": 0.567}, "unscreened_plasma_energy_eV": 2.51, "states_at_the_fermi_level_per_eV_cm3": 3.3e+21}}, "band_at_the_fermi_surface": {"slope_over_the_undoped_band's": 0.99, "with_only_the_seven_nearest_put_down_to_the_array": 0.99, "with_the_array's_own_slowing": 0.98, "weight_kept_percent": 96, "on_the_dopant_percent": 2.5, "mostly_in_its_shell": "s", "on_the_replaced_atom_when_undoped_percent": 2.7}, "scattering_potential_for_electrons_eV_ang3": 16.0}, "agreement": "The methods agree on the number of free carriers. At the undoped lattice the gap narrows in HSE06 and TASK, and widens in r²SCAN and LAK. Against the rigid bands', the optical mass changes by no more than 8% in HSE06, r²SCAN, TASK and LAK."}, "run_times": ["PBEsol relaxation of a doped cell in VASP, 6 runs (72 atoms): 380 to 958 s each on 8 vCPUs (AMD EPYC).", "r²SCAN relaxation of a doped cell in VASP, 2 runs (72 atoms): 1,940 to 2,425 s each on 32 vCPUs (AMD EPYC).", "r²SCAN relaxation of a doped cell in VASP (32 atoms): 441 s on 16 vCPUs (AMD EPYC).", "r²SCAN bands of the doped cell in VASP (32 atoms): 576 s on 16 vCPUs (AMD EPYC).", "r²SCAN stress of the doped cell in VASP (32 atoms): 776 s on 16 vCPUs (Intel Xeon).", "r²SCAN stress of the undoped cell in VASP (32 atoms): 1,227 s on 16 vCPUs (AMD EPYC).", "r²SCAN bands of the undoped cell in VASP (32 atoms): 494 s on 16 vCPUs (AMD EPYC).", "r²SCAN bands of the undoped cell with carriers in a uniform background in VASP (32 atoms): 445 s on 16 vCPUs (AMD EPYC).", "TASK bands of the doped cell in VASP (32 atoms): 605 s on 16 vCPUs (Intel Xeon).", "TASK bands of the undoped cell in VASP (32 atoms): 482 s on 16 vCPUs (AMD EPYC).", "TASK bands of the undoped cell with carriers in a uniform background in VASP (32 atoms): 405 s on 16 vCPUs (Intel Xeon).", "LAK bands of the doped cell in VASP (32 atoms): 416 s on 16 vCPUs (Intel Xeon).", "LAK bands of the undoped cell in VASP (32 atoms): 256 s on 16 vCPUs (AMD EPYC).", "LAK bands of the undoped cell with carriers in a uniform background in VASP (32 atoms): 278 s on 16 vCPUs (AMD EPYC).", "HSE06 bands of the doped cell in VASP (32 atoms): 3,256 s on 32 vCPUs (AMD EPYC).", "HSE06 bands of the undoped cell in VASP (32 atoms): 2,194 s on 32 vCPUs (Intel Xeon).", "HSE06 bands of the undoped cell with carriers in a uniform background in VASP (32 atoms): 1,983 s on 32 vCPUs (AMD EPYC)."]}